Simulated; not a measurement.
{"formula": "NiRh6Ga", "space_group": "C2/m", "property": "magnetic ground state among collinear orders", "method": {"name": "r²SCAN", "program": "dft", "known_error": "On metals of V to Ni other than oxides and halides in our tests, it told rightly whether a magnet has a net moment or is an antiferromagnet in 82 of 96, made strong magnets' net moments 14% too large on average, and gave moments to 13 of 22 that have no magnetic order. Its competing phases and elements may have used any of our builds. Put on one zero, their energies agreed within 0.13 meV per atom in nine of ten, but about one magnetic run in fifty ended in another state."}, "notes": ["The moments are spins alone, and a site's is that within a sphere whose radius is about 0.4 of its atom's shortest bond.", "A label such as Rh1 counts that element's sites, in the structure's order.", "Moments that are too large can reverse the polarisation's sign, as they do in iron.", "In our tests r²SCAN made most magnetic metals' net moments too large, a few by over half. A weak moment can be several times too large, and even a large one may not be real."], "caution": "Some of these results are doubtful; see the notes after them.", "structure": {"cell": {"a": 8.392, "b": 3.786, "c": 7.567, "beta": 116.84}, "sites": [["Ni", "2a", 0, 0, 0], ["Rh", "4i", 0.2512, 0, 0.3741], ["Rh", "4i", 0.2484, 0, 0.8751], ["Rh", "4i", 0.4991, 0, 0.7567], ["Ga", "2c", 0, 0, 0.5]], "relaxed_in": "r²SCAN", "starting_structure": "a calculated one from the Alexandria database"}, "values": {"magnetic_order": "ferromagnetic", "kind_of_order_is_decided_in_this_method": false, "net_moment_μB_per_formula_unit": 1.66, "magnetisation_T": 0.18, "site_moments_μB": {"Ni": 0.92, "Rh1": 0.1, "Rh2": 0.2, "Rh3": 0.13}, "spin_polarisation_at_fermi_level_percent": -6, "list_of_orders": [{"order": "parallel spins", "energy_meV_per_magnetic_atom": 0}, {"order": "spins opposed in none of the Ni–Ni pairs at 3.78 Å, none at 4.61 Å and half at 7.06 Å", "energy_meV_per_magnetic_atom": 3.9}, {"order": "spins opposed in none of the Ni–Ni pairs at 3.78 Å, half at 4.61 Å and 1/4 at 7.06 Å", "energy_meV_per_magnetic_atom": 13.6}, {"order": "spins opposed in half of the Ni–Ni pairs at 3.78 Å, 1/4 at 4.61 Å and half at 7.06 Å", "energy_meV_per_magnetic_atom": 15.5}, {"order": "spins opposed in all of the Ni–Ni pairs at 3.78 Å, half at 4.61 Å and half at 7.06 Å", "energy_meV_per_magnetic_atom": 24}]}, "ground_state": {"method": "r²SCAN", "program": "dft", "energy_above_hull_meV_per_atom": 44}, "notes_on_the_results": {"notes": ["By their coarse meshes of k-points, the list's energies can be several meV off.", "The polarisation is averaged over about 0.1 eV, and is negative since it favours the minority spin.", "The magnetic order is undecided, since the lowest states are too close to rank with confidence. One of them has opposed spins and no net moment, and the values are for another.", "This is the lowest state found from nine collinear starts. The list's distances and energies, per Ni, are from rougher runs with fewer k-points, on the structure relaxed from parallel spins. With the two compared states relaxed and with the full k-points, the best other state lies 2.9 meV per Ni higher. The list leaves out further states, from +26 up."]}}